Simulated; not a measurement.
{"property": "hyperfine couplings of a paramagnetic defect, as ESR and ENDOR would see them", "host": "wurtzite AlN", "formula": "AlN", "defect": "B on a site of Al next to Si on a site of Al", "symbol": "B_Al–Si_Al", "charge": 0, "spin_S": "1/2", "method": "Every coupling is calculated by DFT, and not measured, in the plane-wave PAW program VASP 6.6.1 (a patched build), with the tensors as in Szász, Hornos, Marsman and Gali (Phys. Rev. B 88, 075202). Each is under its method's name: the screened hybrid HSE06; DD-PBE0, an unscreened hybrid with a share of 1/ε∞ = 0.236 of exact exchange (with ε∞ from r²SCAN in our DFT code); the meta-GGA r²SCAN; or the GGA PBEsol. With less exact exchange a trapped carrier tends to spread further. The cell has 160 sites, on r²SCAN's lattice from our DFT code, with the Γ point alone, a cutoff of 400 eV and the PAW files Al_GW, B, N and Si_GW. The starting structure and the spin came from an earlier search over sites, shapes and spins, in r²SCAN and HSE06 in our DFT code. HSE06 relaxed it at that spin, aiming at forces under 0.05 eV/Å. Each method was then made self-consistent at that one structure and spin, from HSE06's orbitals. To show the one k-point's error, which is probably smaller in the hybrids, PBEsol was also run on a 2×2×2 Monkhorst–Pack mesh. The contact term includes VASP's perturbative term for the core's polarisation at B and N, which VASP finds with a GGA's potential in every method. It leaves out the frozen core's polarisation at Al and Si. The calculation is scalar-relativistic, with no spin–orbit coupling, and so has no g shift and no orbital term. It has no vibrations either. Nuclear spins, moments and abundances are from EasySpin's table, after Stone (IAEA INDC(NDS)-0658 and 0650).", "lab_check": "For nuclei other than transition-metal guests' own, the method passed its check against 73 measured couplings of 45 centres: HSE06's median error in a coupling's size was 7%, with 65 within 30%. DD-PBE0's was 7%, r²SCAN's 10% and PBEsol's 19%. HSE06's median error in 16 measured quadrupole couplings' sizes was 8%, and 58 of 71 centres had the point group of their source's model. Signs weren't checked, and many of the measured values were read from abstracts or from others' tables. Another 8 measured centres have no finished calculation.", "known_error": "In tests in HSE06 on a few centres, the largest coupling of the atom with the most spin changed by up to 7% in a cell twice as large (5 centres, in SiC, AlN, Si₃N₄ and HfO₂), by up to 3% with a higher cutoff and finer grids (9 centres), and by under 1% when relaxed further (10). In the first two of those tests, weaker couplings changed by up to 11% and 6%. All of those were at the Γ point. For five more centres in smaller cells of InGaZnO₄, In₂O₃ and ZnO, three of them at a mean-value point, the higher cutoff and finer grids changed none by over 4%. In narrower gaps the spin reaches further, and the errors are larger: for Se⁺ in Si, in PBEsol, 512 sites on a mesh changed the nearest Si's coupling by about 20%, and a weaker one by over a factor of two. Each PAW file was tested on a few small radicals or free ions, against all-electron X2C in PySCF in the same functional, with the coupling's operator by our own code. Each isotope below has VASP's error in a for the worst test with s-like spin, and for the worst with pure p or d spin, whose a comes from polarisation alone, where there was such a test. Those errors are percentages of the all-electron HSE06 value, and a positive one lies on the side away from zero. With p or d spin, much of r²SCAN's and PBEsol's difference from HSE06 in a is this error in the core's treatment, so b and the atoms' spins compare the functionals more fairly. The field gradients weren't tested in that way. Quadrupole couplings of B, Zn, Ga, Ge and In may be somewhat off. Searching 61 defects again, with three times the random moves, found a lower state at 7 of their 183 stable charges (4%).", "definitions": "Couplings are for H = S·A·I, with the state's whole spin S, and include the sign of the isotope's magnetic moment. The isotropic part a is the contact term. The axial part b is half of the dipolar principal value of largest size, so an axial tensor has a + 2b along its axis and a − b across it. At g = 2, 28.0 MHz splits a line by 1 mT. Vzz is the electric field gradient's principal value of largest size, and η is |Vxx − Vyy|/|Vzz|. In the methods other than HSE06, b and Vzz are from the principal values whose axes lie nearest to HSE06's. An atom's spin is the net spin, in electrons, of all the space that is nearer to it than to any other atom, so a vacancy's is shared among its neighbours. The parts by angular momentum are those within its PAW sphere, which misses much of a diffuse orbital and can take in some of a neighbour's. Places are in Å from the defect's middle. They and the axes are in the Cartesian frame of the primitive cell below. A small v is a vacancy.", "notes": ["The quadrupole coupling of Al may be somewhat too small, through its PAW file."], "structure_in_HSE06": {"in_words": "One B lies 0.74 Å from a 4-fold site of Al, with 3 N at 1.59 Å and 1 Al at 2.46 Å. One Si lies on a 4-fold site of Al, with 4 N at 1.69 to 1.80 Å. Those two atoms are 3.78 Å apart.", "atoms_as_element_x_y_z_spin": ["B 1.87 0.20 0.13 0.48", "Si -1.87 -0.20 -0.13 0.00", "N 2.69 -0.93 -0.63 0.05", "N 1.32 1.47 -0.63 0.05", "N 1.36 -0.10 1.61 0.03", "N -0.58 -1.11 -0.72 0.00", "N -1.86 1.51 -0.67 0.00", "N -3.39 -0.99 -0.66 0.00", "N -1.85 -0.15 1.66 0.00", "Al 4.31 -0.08 -0.07 0.07", "Al 2.86 2.46 -0.07 0.07"]}, "spin_on_all_atoms_by_element": {"HSE06": {"Al": 0.27, "B": 0.47, "N": 0.25, "Si": 0.0}, "DD-PBE0": {"Al": 0.27, "B": 0.47, "N": 0.25, "Si": 0.0}, "r²SCAN": {"Al": 0.27, "B": 0.48, "N": 0.25, "Si": 0.0}, "PBEsol": {"Al": 0.3, "B": 0.42, "N": 0.28, "Si": 0.0}, "PBEsol on the mesh": {"Al": 0.29, "B": 0.44, "N": 0.27, "Si": 0.0}}, "isotopes": {"¹¹B": {"I": "3/2", "γ/2π_MHz/T": 13.663, "Q_barn": 0.04059, "natural_abundance_percent": 80.1, "tests_on_radicals": {"with s-like spin": {"all_electron_a_in_HSE06_MHz": 375, "VASP's_error_percent": {"HSE06": 1, "r²SCAN": 2, "PBEsol": 4}}, "with pure p spin": {"all_electron_a_in_HSE06_MHz": -22.0, "VASP's_error_percent": {"HSE06": 99, "r²SCAN": -81, "PBEsol": 5}}, "VASP's_error_in_b_in_HSE06_percent": 2}}, "²⁹Si": {"I": "1/2", "γ/2π_MHz/T": -8.465, "natural_abundance_percent": 4.6832, "tests_on_radicals": {"with s-like spin": {"all_electron_a_in_HSE06_MHz": -416, "VASP's_error_percent": {"HSE06": 1, "r²SCAN": -5, "PBEsol": 2}}, "with pure p spin": {"all_electron_a_in_HSE06_MHz": -145, "VASP's_error_percent": {"HSE06": 3, "r²SCAN": -15, "PBEsol": 8}}, "VASP's_error_in_b_in_HSE06_percent": -1}}, "²⁷Al": {"I": "5/2", "γ/2π_MHz/T": 11.103, "Q_barn": 0.1466, "natural_abundance_percent": 100.0, "tests_on_radicals": {"with s-like spin": {"all_electron_a_in_HSE06_MHz": 640, "VASP's_error_percent": {"HSE06": -1, "r²SCAN": -5, "PBEsol": 0}}, "with pure p spin": {"all_electron_a_in_HSE06_MHz": -118, "VASP's_error_percent": {"HSE06": 4, "r²SCAN": 11, "PBEsol": -4}}, "VASP's_error_in_b_in_HSE06_percent": 0}}, "¹⁴N": {"I": "1", "γ/2π_MHz/T": 3.078, "Q_barn": 0.02044, "natural_abundance_percent": 99.632, "tests_on_radicals": {"with s-like spin": {"all_electron_a_in_HSE06_MHz": 127, "VASP's_error_percent": {"HSE06": 2, "r²SCAN": 13, "PBEsol": 5}}, "with pure p spin": {"all_electron_a_in_HSE06_MHz": 26.2, "VASP's_error_percent": {"HSE06": 6, "r²SCAN": 67, "PBEsol": 22}}, "VASP's_error_in_b_in_HSE06_percent": 3}}}, "about_the_shells": "No symmetry was imposed on the runs. The approximate point group has those of the crystal's operations that keep the nearby atoms within 0.07 Å (0.2 Å in a flexible network, if its bonds match), and the main spins and their couplings within 15%, in HSE06 or on a mesh if one was run. Spins and tensors are averaged over it, since the supercell and its k-point often have less symmetry than the defect. Where they split like nuclei by more than that, the group found is too low. A shell is the nuclei of one element that lie about as far from the defect's middle and whose principal values match within about 5% of the largest, by symmetry or by chance. Its values are their mean, and its place, neighbours and axis are those of one of them. Only the defect's own atoms, those with the most spin and the most strongly coupled are given, and none that lies nearly as close to the defect's image in the next cell. The values are for one frozen structure, whose spin can be gathered on fewer atoms than ESR finds. A real centre that hops or tunnels between like distortions shows their average, and one on another of the host's sites may differ.", "approximate_point_group": "C1", "shells": [{"nucleus": "¹¹B", "count": 1, "role": "the defect's own and the one with the most spin in HSE06", "place_Å": "1.87 0.20 0.13", "neighbours": "3 N at 1.59 Å and 1 Al at 2.46 Å", "spin_on_each_atom": {"HSE06": 0.475, "DD-PBE0": 0.475, "r²SCAN": 0.479, "PBEsol": 0.421, "PBEsol on the mesh": 0.438}, "spin_in_its_sphere_in_HSE06": {"s": 0.03, "p": 0.235}, "isotropic_a_MHz": {"HSE06": 99.3, "DD-PBE0": 98.5, "r²SCAN": 134, "PBEsol": 83.2, "PBEsol on the mesh": 82.0}, "core's_part_of_a_in_HSE06_MHz": -44.5, "axial_b_MHz": {"HSE06": 32.9, "DD-PBE0": 32.9, "r²SCAN": 34.0, "PBEsol": 29.3, "PBEsol on the mesh": 30.7}, "principal_values_in_HSE06_MHz": [165, 66.4, 66.4], "axis_of_b_in_HSE06": "0.82 0.47 0.31", "quadrupole_coupling_eQVzz/h_MHz": {"HSE06": 0.16, "DD-PBE0": 0.16, "r²SCAN": 0.05, "PBEsol": 0.3, "PBEsol on the mesh": 0.15}}, {"nucleus": "²⁹Si", "count": 1, "role": "the defect's own", "place_Å": "-1.87 -0.20 -0.13", "from_the_nearest_atom_with_the_most_spin_Å": 3.78, "neighbours": "4 N at 1.69 to 1.80 Å", "spin_on_each_atom": {"HSE06": 0.001, "DD-PBE0": 0.001, "r²SCAN": 0.001, "PBEsol": 0.002, "PBEsol on the mesh": 0.001}, "isotropic_a_MHz": {"HSE06": 0.21, "DD-PBE0": 0.2, "r²SCAN": 0.27, "PBEsol": 0.34, "PBEsol on the mesh": -0.04}, "axial_b_MHz": {"HSE06": -0.15, "DD-PBE0": -0.15, "r²SCAN": -0.15, "PBEsol": -0.15, "PBEsol on the mesh": -0.19}, "principal_values_in_HSE06_MHz": [0.44, 0.27, -0.1], "axis_of_b_in_HSE06": "1.00 0.06 -0.02"}, {"nucleus": "²⁷Al", "count": 1, "place_Å": "-0.23 -1.02 2.23", "from_the_nearest_atom_with_the_most_spin_Å": 3.21, "neighbours": "4 N at 1.88 to 1.95 Å", "spin_on_each_atom": {"HSE06": 0.022, "DD-PBE0": 0.022, "r²SCAN": 0.023, "PBEsol": 0.024, "PBEsol on the mesh": 0.022}, "spin_in_its_sphere_in_HSE06": {"s": 0.009, "p": 0.007, "d": 0.001}, "isotropic_a_MHz": {"HSE06": 88.2, "DD-PBE0": 88.5, "r²SCAN": 92.3, "PBEsol": 102, "PBEsol on the mesh": 88.5}, "axial_b_MHz": {"HSE06": 3.15, "DD-PBE0": 3.15, "r²SCAN": 3.14, "PBEsol": 2.86, "PBEsol on the mesh": 3.03}, "principal_values_in_HSE06_MHz": [94.5, 85.1, 85.0], "axis_of_b_in_HSE06": "0.79 0.54 -0.27", "quadrupole_coupling_eQVzz/h_MHz": {"HSE06": -4.27, "DD-PBE0": -4.27, "r²SCAN": -4.15, "PBEsol": -4.12, "PBEsol on the mesh": -4.12}, "η_in_HSE06": 0.85}, {"nucleus": "²⁷Al", "count": 1, "place_Å": "-0.24 2.43 -0.10", "from_the_nearest_atom_with_the_most_spin_Å": 3.09, "neighbours": "4 N at 1.89 to 1.94 Å", "spin_on_each_atom": {"HSE06": 0.017, "DD-PBE0": 0.017, "r²SCAN": 0.017, "PBEsol": 0.018, "PBEsol on the mesh": 0.017}, "spin_in_its_sphere_in_HSE06": {"s": 0.003, "p": 0.004, "d": 0.002}, "isotropic_a_MHz": {"HSE06": 29.3, "DD-PBE0": 29.4, "r²SCAN": 31.3, "PBEsol": 34.9, "PBEsol on the mesh": 29.4}, "axial_b_MHz": {"HSE06": 1.82, "DD-PBE0": 1.83, "r²SCAN": 1.9, "PBEsol": 1.84, "PBEsol on the mesh": 1.75}, "principal_values_in_HSE06_MHz": [32.9, 27.8, 27.1], "axis_of_b_in_HSE06": "-0.33 0.54 0.78", "quadrupole_coupling_eQVzz/h_MHz": {"HSE06": -2.56, "DD-PBE0": -2.56, "r²SCAN": -2.46, "PBEsol": -2.27, "PBEsol on the mesh": -2.36}, "η_in_HSE06": 0.72}, {"nucleus": "²⁷Al", "count": 1, "place_Å": "2.75 -2.78 -0.10", "from_the_nearest_atom_with_the_most_spin_Å": 3.11, "neighbours": "4 N at 1.89 to 1.92 Å", "spin_on_each_atom": {"HSE06": 0.014, "DD-PBE0": 0.014, "r²SCAN": 0.014, "PBEsol": 0.015, "PBEsol on the mesh": 0.015}, "spin_in_its_sphere_in_HSE06": {"s": 0.002, "p": 0.003, "d": 0.002}, "isotropic_a_MHz": {"HSE06": 22.8, "DD-PBE0": 22.8, "r²SCAN": 24.3, "PBEsol": 26.4, "PBEsol on the mesh": 23.2}, "axial_b_MHz": {"HSE06": 1.53, "DD-PBE0": 1.53, "r²SCAN": 1.6, "PBEsol": 1.47, "PBEsol on the mesh": 1.54}, "principal_values_in_HSE06_MHz": [25.8, 21.5, 20.9], "axis_of_b_in_HSE06": "0.26 -0.62 0.74", "quadrupole_coupling_eQVzz/h_MHz": {"HSE06": 2.06, "DD-PBE0": 2.06, "r²SCAN": 2.01, "PBEsol": 1.95, "PBEsol on the mesh": 2.02}, "η_in_HSE06": 0.85}, {"nucleus": "¹⁴N", "count": 1, "place_Å": "1.32 1.47 -0.63", "from_the_nearest_atom_with_the_most_spin_Å": 1.59, "neighbours": "1 B at 1.59 Å and 3 Al at 1.90 to 1.92 Å", "spin_on_each_atom": {"HSE06": 0.046, "DD-PBE0": 0.046, "r²SCAN": 0.045, "PBEsol": 0.047, "PBEsol on the mesh": 0.047}, "spin_in_its_sphere_in_HSE06": {"s": 0.004, "p": 0.013}, "isotropic_a_MHz": {"HSE06": 14.1, "DD-PBE0": 14.0, "r²SCAN": 17.3, "PBEsol": 14.5, "PBEsol on the mesh": 11.1}, "core's_part_of_a_in_HSE06_MHz": -0.88, "axial_b_MHz": {"HSE06": 1.98, "DD-PBE0": 1.98, "r²SCAN": 2.03, "PBEsol": 1.81, "PBEsol on the mesh": 1.94}, "principal_values_in_HSE06_MHz": [18.1, 12.2, 12.0], "axis_of_b_in_HSE06": "0.87 0.08 0.49", "quadrupole_coupling_eQVzz/h_MHz": {"HSE06": 1.41, "DD-PBE0": 1.41, "r²SCAN": 1.43, "PBEsol": 1.36, "PBEsol on the mesh": 1.33}, "η_in_HSE06": 0.12}, {"nucleus": "²⁷Al", "count": 1, "place_Å": "4.31 -0.08 -0.07", "from_the_nearest_atom_with_the_most_spin_Å": 2.46, "neighbours": "4 N at 1.88 to 1.94 Å and 1 B at 2.46 Å", "spin_on_each_atom": {"HSE06": 0.072, "DD-PBE0": 0.072, "r²SCAN": 0.068, "PBEsol": 0.068, "PBEsol on the mesh": 0.071}, "spin_in_its_sphere_in_HSE06": {"s": -0.001, "p": 0.011, "d": 0.015}, "isotropic_a_MHz": {"HSE06": -10.8, "DD-PBE0": -10.1, "r²SCAN": -11.6, "PBEsol": -1.27, "PBEsol on the mesh": -0.18}, "axial_b_MHz": {"HSE06": 6.35, "DD-PBE0": 6.37, "r²SCAN": 6.13, "PBEsol": 6.15, "PBEsol on the mesh": 6.32}, "principal_values_in_HSE06_MHz": [-17.3, -16.9, 1.94], "axis_of_b_in_HSE06": "0.66 -0.61 -0.44", "quadrupole_coupling_eQVzz/h_MHz": {"HSE06": -2.09, "DD-PBE0": -2.09, "r²SCAN": -2.04, "PBEsol": -2.0, "PBEsol on the mesh": -2.01}, "η_in_HSE06": 0.23}, {"nucleus": "²⁷Al", "count": 1, "place_Å": "2.86 2.46 -0.07", "from_the_nearest_atom_with_the_most_spin_Å": 2.48, "neighbours": "4 N at 1.88 to 1.93 Å", "spin_on_each_atom": {"HSE06": 0.067, "DD-PBE0": 0.068, "r²SCAN": 0.063, "PBEsol": 0.064, "PBEsol on the mesh": 0.068}, "spin_in_its_sphere_in_HSE06": {"s": -0.001, "p": 0.01, "d": 0.014}, "isotropic_a_MHz": {"HSE06": -11.1, "DD-PBE0": -10.5, "r²SCAN": -12.1, "PBEsol": -2.09, "PBEsol on the mesh": 0.22}, "axial_b_MHz": {"HSE06": 5.7, "DD-PBE0": 5.72, "r²SCAN": 5.49, "PBEsol": 5.5, "PBEsol on the mesh": 5.82}, "principal_values_in_HSE06_MHz": [-16.9, -16.6, 0.32], "axis_of_b_in_HSE06": "-0.20 0.89 -0.42", "quadrupole_coupling_eQVzz/h_MHz": {"HSE06": -2.32, "DD-PBE0": -2.32, "r²SCAN": -2.26, "PBEsol": -2.25, "PBEsol on the mesh": -2.13}, "η_in_HSE06": 0.12}], "agreement_between_methods": {"about": "Each is against HSE06. The overlap is 1 − Σ|s − s′|/Σ(|s| + |s′|) over all atoms, and is 1 where their spins are the same. The counts and the mean are over the shells above that have a principal value of 5 MHz or more in HSE06, and the mean is of the changes' sizes, in the principal value whose axis lies nearest to that of HSE06's largest. DD-PBE0 has nearly HSE06's share of exact exchange in this host, so their agreement is little test.", "DD-PBE0": {"overlap_of_the_atoms'_spins": 1.0, "shells_with_the_same_sign_of_a": "7 of 7", "same_strongest_shell": true, "mean_change_in_the_largest_principal_value_percent": 1}, "r²SCAN": {"overlap_of_the_atoms'_spins": 0.98, "shells_with_the_same_sign_of_a": "7 of 7", "same_strongest_shell": true, "mean_change_in_the_largest_principal_value_percent": 9}, "PBEsol": {"overlap_of_the_atoms'_spins": 0.94, "shells_with_the_same_sign_of_a": "7 of 7", "same_strongest_shell": true, "mean_change_in_the_largest_principal_value_percent": 24}}, "host_crystal": {"space_group": "P6_3mc", "primitive_cell_Å": ["3.1071 0.0000 0.0000", "-1.5536 2.6908 0.0000", "0.0000 0.0000 4.9789"], "supercell_matrix": [[-4, 0, 0], [1, -2, 2], [2, 5, 0]], "nearest_image_Å": 12.4}, "run_times": ["a rough start in PBEsol or PBEsol+U, an HSE06 relaxation, and the couplings in HSE06 and then in the three other methods, and in PBEsol on a mesh, in VASP (160 atoms): 3,167 s on 16 vCPUs (AMD EPYC)."]}